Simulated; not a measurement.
{"step": "IrCl(CO)3* → Ir(CO)3* + Cl*", "face": "Ir(111)", "about": "Part of a network of reactions for the thermal atomic layer deposition of Ir on itself. The slab was cut from the crystal at rev-vdW-DF2's lattice (a = 3.859 Å), and is 11.1 Å thick, with its lowest 67% of atoms held. In rev-vdW-DF2's tests of this slab with Cl, CO and an adatom, a finer k-mesh than the energies' moved an energy of adsorption by up to 0.02 eV (1.0%), a wider cell (where the site was the same) by 0.05 eV (2.3%), and more held layers by 0.06 eV (2.9%), where the percentages are of those energies' mean size.", "method": "Plane-wave PAW DFT in our DFT code. rev-vdW-DF2 made the structures and vibrations, from starts that learned potentials proposed, and r²SCAN+rVV10, optB88-vdW and RPBE are single points on those structures. optB88-vdW is close kin to rev-vdW-DF2, so their agreement shows little, and RPBE has no dispersion, so it binds large fragments too weakly. A star marks what is adsorbed. Each fragment is alone in its cell on a clean face, where a film that grows is crowded and rough. Energies are electronic, with no zero-point energy unless they say so. The slab is Ir96, with its lowest 64 atoms held, in a cell of 1.03 nm² by 30 Å, with a dipole correction. Its k-mesh is 2×2 shifted for structures and 3×3 shifted for energies, which are extrapolated from a Gaussian smearing of 0.2 eV. Each energy had a search for lower electronic states. rev-vdW-DF2's also tested for a magnet, and the other methods have spin only where it found one. Wavenumbers are with the slab held still, so by the reduced mass the stretch of a bond to one of its atoms is too low, by up to about half where that atom is much the lighter. Reactants and products are each at their lowest found, and apart, from runs that aren't among those timed here. For a metal complex that any cycle doses, a whole silane, H2, O2, O3 and N2O, that is only among the forms in which it lands from the gas. Free molecules and solids were relaxed in rev-vdW-DF2 too, in cells and meshes of their own, and each method has one cutoff for them and the slab. Atoms count as bonded within 1.22 times the sum of their covalent radii plus 0.1 Å, and hollows of different stacking aren't told apart.", "search": "The learned potential PET-MAD began 18 scans and 40 guesses with the bonds half made, and refined the lowest, which it also tried at 24 other places. Another learned potential climbed from 32 copies of the lowest tops. DFT tried 4 of the lowest paths, and a lower one may exist. Moves between sites and conformers are taken to be faster than the step. One calculator jumped between all these structures, which is the likely cause of any warning on its trajectory's energy.", "known_errors": ["Against 15 barriers of small molecules on Ru, Rh, Ir and NiAl, derived from measurements (three are those of functionals that match molecular beams, one of them RPBE), the mean absolute error was 0.41 eV (46% of the mean size) in rev-vdW-DF2, 0.50 (55%) in r²SCAN+rVV10, 0.35 (39%) in optB88-vdW and 0.16 (18%) in RPBE. On average rev-vdW-DF2 put the 7 from the gas 0.56 eV (77%) too low, the 5 splittings on the surface 0.29 eV (31%) too low and the 3 recombinations 0.28 eV (22%) too high. In rev-vdW-DF2, 29 differences between them of over 0.2 eV (0.87 on average) were 58% off, and 86% had the right sign. So rev-vdW-DF2 missed our pass mark (0.2 eV and 25%, with differences under 50% off and 85% right in sign). RPBE met it. Trends between faces are barely tested. No measured case had a halogen, a precursor or a large ligand, or was on Mo or a silicide.", "In all 26 whole reactions that were checked against tabulated enthalpies (of metal halides, carbonyls and RuO₄), all four methods put the way from the gaseous precursor to the film too far uphill, by a mean 1.6 to 1.9 eV a molecule (47% to 57% of the mean size). Their spread doesn't show this error, and how it's shared among the steps is unknown.", "A random 162 steps were searched again on PET-MAD alone, about three times as hard and from another seed. In rev-vdW-DF2 its top was over 0.1 eV lower (about 14% of a typical barrier) in 24, and that much higher in 11. Only 10 of the lower ones were converged saddles that lead to the products, and those were at most 0.5 eV lower.", "As a test of the program alone, VASP made r²SCAN+rVV10 single points on the same structures for 1099 steps of smaller fragments without spin. Its barriers differed from our DFT code's by a mean 0.004 eV (0.6% of their mean size), and by at most 0.03."], "outcome": "The top is a saddle that was converged on DFT's forces, with a negative curvature along its mode. DFT relaxations from its two sides gave the structures before and after it. Those could stop at 0.05 eV/Å, so either may be a shelf and no true minimum.", "top_above_the_reactants_eV": {"rev-vdW-DF2": 0.13, "r²SCAN+rVV10": 0.19, "optB88-vdW": 0.15, "RPBE": 0.11, "range": "0.08 eV, 55% of their mean size (0.06 eV without RPBE)"}, "top_above_the_free_molecule_eV": {"rev-vdW-DF2": -3.2, "r²SCAN+rVV10": -3.76, "optB88-vdW": -3.09, "RPBE": -1.44, "range": "2.32 eV, 81% of their mean size (0.67 eV without RPBE)", "signs": "agree"}, "reaction_energy_eV": {"rev-vdW-DF2": -0.18, "r²SCAN+rVV10": -0.14, "optB88-vdW": -0.15, "RPBE": -0.35, "range": "0.21 eV, 102% of their mean size (0.04 eV without RPBE)", "signs": "agree"}, "rates": {"about": "By transition-state theory, at kT/h over the highest in free energy of the top and the two sides, with no tunnelling, diffusion or count of equivalent paths. Where two fragments meet, a constant is per site, and is to be multiplied by both coverages. The adsorbate's atoms vibrate harmonically on a rigid slab, with imaginary modes and those under 50 cm⁻¹ raised to that, which understates the entropy of what is loosely bound.", "°C": [200, 300, 400], "forward": {"rev-vdW-DF2_zero_point_change_to_the_top_eV": -0.01, "rev-vdW-DF2_prefactor_over_the_top_at_300_°C_per_s": "3.9e+12", "log10_rate_constant_per_s": {"rev-vdW-DF2": [11.3, 11.5, 11.7], "r²SCAN+rVV10": [10.6, 11.0, 11.2], "optB88-vdW": [11.1, 11.3, 11.5], "RPBE": [11.5, 11.7, 11.8], "range": [0.9, 0.7, 0.6], "range_without_RPBE": [0.7, 0.5, 0.5]}}, "backward": {"rev-vdW-DF2_zero_point_change_to_the_top_eV": -0.01, "rev-vdW-DF2_prefactor_over_the_top_at_300_°C_per_s": "1.1e+12", "log10_rate_constant_per_s": {"rev-vdW-DF2": [8.9, 9.4, 9.8], "r²SCAN+rVV10": [8.6, 9.2, 9.7], "optB88-vdW": [9.0, 9.6, 9.9], "RPBE": [7.2, 8.1, 8.7], "range": [1.8, 1.5, 1.2], "range_without_RPBE": [0.4, 0.4, 0.2]}}, "from_the_gas": {"about": "Of an ideal gas that is trapped at every collision, and then either leaves or takes this step, on 15 sites a nm².", "collisions_per_site_and_s_at_10_Pa": [4600.0, 4200.0, 3800.0], "log10_chance_per_collision": {"rev-vdW-DF2": [0.0, 0.0, 0.0], "r²SCAN+rVV10": [0.0, 0.0, 0.0], "optB88-vdW": [0.0, 0.0, 0.0], "RPBE": [0.0, 0.0, 0.0], "range": [0.0, 0.0, 0.0], "range_without_RPBE": [0.0, 0.0, 0.0]}}}, "in_rev-vdW-DF2": {"apart": {"IrCl(CO)3*": "Ir to 3 Ir; C to 1 Ir (×2); Cl to 1 Ir", "Ir(CO)3*": "Ir to 3 Ir; C to 1 Ir", "Cl*": "Cl to 3 Ir"}, "along_the_path": {"before": {"eV_against_the_top_on_the_structures_mesh": -0.05, "parting_Ir1–Cl8_Å": 2.63, "bonded": "Ir to 3 Ir; C to 1 Ir (×2); Cl to 1 Ir"}, "top": {"eV_against_the_top_on_the_structures_mesh": 0.0, "parting_Ir1–Cl8_Å": 2.79, "bonded": "Ir to 3 Ir; C to 1 Ir (×2); Cl to 1 Ir"}, "after": {"eV_against_the_top_on_the_structures_mesh": -0.09, "parting_Ir1–Cl8_Å": 3.41, "bonded": "Ir to 3 Ir; C to 1 Ir (×2); Cl to 2 Ir"}}, "at_the_top": {"bonds_to_the_slab_Å": {"Ir1–Ir(s)": [2.64, 2.79, 2.81], "C2–Ir(s)": [2.02], "C6–Ir(s)": [2.03], "Cl8–Ir(s)": [2.4]}, "own_bonds_Å": {"Ir1–C2": 2.03, "C2–O3": 1.18, "Ir1–C4": 1.89, "C4–O5": 1.15, "Ir1–C6": 2.0, "C6–O7": 1.19, "Ir1–Cl8": 2.79}, "bader_charge_e": -0.47, "bader_charges_e": {"Ir1": 0.47, "C2": 0.85, "O3": -1.07, "C4": 0.96, "O5": -1.07, "C6": 0.82, "O7": -1.08, "Cl8": -0.35}, "work_function_eV": {"clean": 5.75, "with_it": 6.04}, "d_band_centre_of_the_bonded_atoms_when_clean_eV": -2.13, "largest_move_of_a_slab_atom_Å": 0.19, "wavenumbers_cm-1": "62i 42 48 59 70 73 79 96 125 227 231 236 381 410 416 430 442 472 479 490 547 1775 1806 2020", "structure_Å": "Ir1 0.00 0.00 2.29; C2 -0.41 -1.99 2.19; O3 -0.63 -2.81 3.00; C4 0.28 0.39 4.12; O5 0.46 0.67 5.22; C6 -1.90 0.61 2.19; O7 -2.77 0.82 2.98; Cl8 2.68 -0.80 2.23; Ir(s) -0.31 -1.80 0.18; Ir(s) -1.72 0.67 0.17; Ir(s) 1.05 0.68 -0.04; Ir(s) 2.45 -1.76 0.04"}}, "doubts": ["Some of these results are doubtful; see the notes after them."], "notes_on_the_results": {"doubts": ["On PET-MAD the molecule broke as it landed in 22 of 64 tries, so it probably also has a faster way to split than this one."]}, "run_times": ["a search for a fragment's poses with the learned potential PET-MAD (104 atoms): 757 s on 16 vCPUs (AMD EPYC).", "a search for a step's saddles with the learned potential PET-MAD (104 atoms): 910 s on 16 vCPUs (AMD EPYC).", "rev-vdW-DF2 search for a saddle and its ends in our DFT code, with the learned potential PET-MAD choosing the steps, 2 runs (104 atoms): 853 to 1,275 s each on 16 vCPUs (AMD EPYC).", "rev-vdW-DF2 relaxation of a slab in our DFT code (96 atoms): 58 s on 16 vCPUs (AMD EPYC).", "rev-vdW-DF2 single point on a slab in our DFT code, with a search for lower electronic states, 3 runs (96 to 104 atoms): 37 to 636 s each on 16 vCPUs (AMD EPYC).", "r²SCAN+rVV10 single point on a slab in our DFT code, with a search for lower electronic states, 2 runs (96 to 104 atoms): 276 to 304 s each on 16 vCPUs (AMD EPYC).", "optB88-vdW single point on a slab in our DFT code, with a search for lower electronic states, 2 runs (96 to 104 atoms): 70 to 84 s each on 16 vCPUs (AMD EPYC).", "RPBE single point on a slab in our DFT code, with a search for lower electronic states, 2 runs (96 to 104 atoms): 52 to 105 s each on 16 vCPUs (AMD EPYC).", "searches for saddles and their ends with a learned potential, and not DFT (104 atoms): 17 s on one shared H100.", "rev-vdW-DF2 force constants of an adsorbate by finite differences in our DFT code, 2 runs (104 atoms): 739 to 870 s each on 16 vCPUs (AMD EPYC)."]}